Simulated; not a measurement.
{"formula": "MgInAlS4", "space_group": "I-4", "property": "second-order optical susceptibility", "method": {"name": "r²SCAN perturbation theory to third order, for the electrons at low frequency with the ions held", "program": "The DFT code, with our own scripts for the figures over directions", "known_error": "In our tests on 17 crystals with gaps over 1.5 eV in r²SCAN, a main entry was typically 15% from the one measured with infrared light and at worst 3 times it, in NaNO₂, and small entries were far rougher."}, "notes": ["The response has local fields but no excitons, and keeps r²SCAN's own gap, which is about 3.1 eV on its k-mesh, though a mesh can miss the band edges.", "d is half of χ⁽²⁾, in Voigt's notation with x, y and z along a, b and c. Symmetry, and Kleinman's at low frequency, gives the entries that aren't listed, and all change sign in the inverted crystal.", "A powder's d is Kurtz and Perry's root mean square over orientations, which ignores phase matching. The largest d is a size, without its sign.", "The remaining notes are on the crystal's structure and ground state.", "The gap in r²SCAN is typically 20 to 30% too narrow, by our tests."], "values": {"powder_d_pm_per_V": 7.66, "largest_d_with_pump_and_harmonic_polarised_alike_pm_per_V": 10.5, "light_polarised_for_that_d": "at θ = 55° from z and φ = 37° from x", "d_pm_per_V": {"d14": 8.67, "d31": 2.64}, "refractive_indices_for_light_polarised": {"across c": 2.105, "along c": 2.131}, "miller_ratio_pm_per_V": 0.184}, "structure": {"cell": {"a": 5.716, "c": 10.312}, "sites": [["Mg", "2a", 0, 0, 0], ["In", "2b", 0, 0, 0.5], ["Al", "2c", 0, 0.5, 0.25], ["S", "8g", 0.2371, 0.2599, 0.1368]], "relaxed_in": "r²SCAN", "starting_structure": "a calculated one, made by putting other elements into a structure from the Materials Project or the Crystallography Open Database and relaxing it with the learned potential PET-OMat"}, "ground_state": {"method": "r²SCAN", "program": "dft", "energy_above_hull_meV_per_atom": 15, "magnetic_order": "none"}, "notes_on_the_results": {"notes": ["Miller's ratio is the powder's d over the cube of the mean linear susceptibility. The run bounds its own numerical error at 0.01 pm/V in an entry of d."]}, "run_times": {"this_property": ["r²SCAN DFPT Raman tensors and χ⁽²⁾ with their ground state (7 atoms, 3×3×3 k-mesh, 6×6×6 k-mesh for the density and further k-points of its own for the field's response): 35 s on 16 vCPUs (AMD EPYC)."]}}